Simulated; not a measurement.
{"formula": "TlCuCoCl6", "space_group": "P1", "property": "magnetic ground state among collinear orders", "method": {"name": "r²SCAN+U+rVV10 (U = 2.3 eV on Co)", "program": "dft", "known_error": "On oxides and halides with a U in our tests, it told rightly whether a magnet has a net moment or is an antiferromagnet in 158 of 184, missed measured ordered moments by 0.3 μB on average, and gave an order to 10 of 11 that really have none. Its competing phases and elements may have used any of our builds. Put on one zero, their energies agreed within 0.13 meV per atom in nine of ten, but about one magnetic run in fifty ended in another state."}, "notes": ["The moments are spins alone, and a site's is that within a sphere whose radius is about 0.4 of its atom's shortest bond.", "A label such as Cu2 counts that element's sites, in the structure's order.", "The values with spin–orbit coupling rest on a further run, with no atom moved and the spins started along c. All the others leave it out.", "r²SCAN binds monovalent Cu in halides too weakly against divalent Cu and the metal, by 0.3 to 0.5 eV for each Cu atom in our tests against measurement. So it makes the real CuCl, CuBr and CuI unstable, and halides with less Cu too stable.", "With a U, an order of the d orbitals can distort a crystal far more than it really does."], "caution": "Some of these results are doubtful; see the notes after them.", "structure": {"cell": {"a": 6.143, "b": 8.856, "c": 8.898, "alpha": 77.33, "beta": 70.13, "gamma": 70.37}, "sites": [["Tl", "1a", 0, 0, 0], ["Tl", "1a", 0.4963, 0.47, 0.5314], ["Cu", "1a", 0.2522, 0.0495, 0.4306], ["Cu", "1a", 0.7483, 0.5665, 0.9491], ["Co", "1a", 0.2706, 0.3945, 0.0967], ["Co", "1a", 0.7285, 0.9054, 0.6053], ["Cl", "1a", 0.0381, 0.3093, 0.355], ["Cl", "1a", 0.0446, 0.9297, 0.3396], ["Cl", "1a", 0.0938, 0.2823, 0.9543], ["Cl", "1a", 0.4339, 0.8616, 0.9036], ["Cl", "1a", 0.4363, 0.1481, 0.555], ["Cl", "1a", 0.4825, 0.5159, 0.1934], ["Cl", "1a", 0.5194, 0.807, 0.4797], ["Cl", "1a", 0.5589, 0.4443, 0.8509], ["Cl", "1a", 0.5663, 0.097, 0.1394], ["Cl", "1a", 0.9055, 0.0425, 0.72], ["Cl", "1a", 0.9524, 0.6599, 0.0681], ["Cl", "1a", 0.9552, 0.6432, 0.6881]], "relaxed_in": "r²SCAN+U+rVV10 (U = 2.3 eV on Co)", "starting_structure": "a calculated one from the Alexandria database"}, "values": {"magnetic_order": "antiferromagnetic", "kind_of_order_is_decided_in_this_method": false, "net_moment_μB_per_formula_unit": 0.0, "site_moments_μB": {"Cu2": [0.55, -0.55], "Cu1": [0.55, -0.55], "Co1": [2.65, -2.65], "Co2": [2.65, -2.65], "Cl8": [0.05, -0.05], "Cl2": [0.1, -0.1], "Cl12": [0.1, -0.1], "Cl7": [0.04, -0.04], "Cl1": [0.1, -0.1], "Cl6": [0.04, -0.04], "Cl11": [0.09, -0.09], "Cl5": [0.05, -0.05]}, "with_spin_orbit": {"sizes_of_spin_moments_μB": {"Cu": 0.55, "Co": 2.65}}, "without_it_on_the_same_k_points": {"sizes_of_spin_moments_μB": {"Cu": 0.55, "Co": 2.65}}}, "ground_state": {"method": "r²SCAN+U+rVV10", "program": "dft", "energy_above_hull_meV_per_atom": 64}, "notes_on_the_results": {"notes": ["By their coarse meshes of k-points, the list's energies can be several meV off.", "The crystal's structure is within 0.1 Å of space group C2.", "The crystal's relaxation began in space group P312 with 9 atoms in the primitive cell, and didn't keep that symmetry.", "The magnetic order is undecided, since the states that were compared may fill their orbitals differently. The values are for the one that ends lowest. Spins are opposed in all of the Co1–Cu2 pairs at 3.49 Å and in all of the Co2–Cu1 pairs at 3.51 Å. The spins form (111) layers 2.8 Å apart, two up and two down. With its spins parallel, the net moment is 3.15 μB per formula unit, which counts the spin outside the spheres too.", "This is the lowest state found from 31 collinear starts. The list's distances and energies, per Cu or Co atom, are from rougher runs with fewer k-points, on one structure from earlier in the search, far from the final one. With the two compared states relaxed and with the full k-points, this state lies 57 meV per Cu or Co atom below parallel spins. The order that is lowest in the list ends 59 meV per Cu or Co atom above this one. The list leaves out further states, from +2.2 up.", "This order ends lower than in the list, after a relaxation that strains the crystal by up to 2.3% and shifts atoms by up to 0.39 Å.", "The starting structure's symmetry leaves electrons in a partly filled degenerate level, which this order's lower symmetry splits. Parallel spins weren't found with it split alike, so the difference between the two isn't a coupling of spins alone.", "The electrons with a U may settle in several states, and this is the lowest that a search found in this cell. The orbitals with a U have less symmetry than the starting structure, and the atoms were free to follow.", "The crystal has moments on Cu, which has no U, and in our tests on such compounds the gap in r²SCAN+U+rVV10 was typically a third of HSE06's."]}}